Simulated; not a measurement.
{"formula": "La2Ru12P7", "space_group": "P-6", "property": "optical response and colour of a metal", "method": {"name": "r²SCAN", "program": "dft", "known_error": "In our tests on 21 metals, its reflectance near 633 nm missed the measured one by 4 percentage points in the median, but by 19 to 28 in copper, TiN and AuAl₂, and in an earlier test by 38 in VN."}, "notes": ["The spectrum is that of independent particles, without local fields or spin–orbit coupling. The free electrons' damping isn't calculated, but taken as 0.1 eV. The transitions between bands are smeared by 0.1 eV, and their lifetimes, which would smooth peaks and dips, are left out.", "A reflectance is a flat surface's at normal incidence, and the colour is that of its mirror reflection in daylight. They and ε are means over polarisations. The film is free-standing and has that mean ε, and the sunlight is AM1.5G. The sphere is far smaller than the wavelength, and a value for a range is a mean over photon energy.", "r²SCAN misplaces the f levels of La, so the transitions from or to them are unreliable.", "The lowest plasmon is taken as the first energy at which ε₁ rises through zero with an ε₂ under 2, or under 5 if that zero is sharp. The strongest peak of energy loss can lie far higher. Over 8 eV ε₁ often grazes zero, so the plasmon can be many eV wide, and another zero could have counted. Its energy hasn't been tested against measurement."], "values": {"unscreened_plasma_energy_of_free_electrons_eV": 1.94, "least_unscreened_plasma_energy_over_polarisations_eV": 1.29, "polarisation_of_plasmon_and_onset": "along c", "lowest_plasmon_eV": 20.94, "interband_onset_eV": null, "reflectance_percent": {"450 nm": 51, "550 nm": 52, "633 nm": 53, "650 nm": 53}, "permittivity_at_633_nm": {"ε1": 7.6, "ε2": 24}, "interband_ε2": {"0.5 eV": 41, "0.75 eV": 38, "1 eV": 30, "1.25 eV": 35, "1.5 eV": 30, "2 eV": 23, "3 eV": 18, "5 eV": 9.9}, "colour_CIELAB": {"L*": 77, "a*": 0, "b*": 1, "C*": 1}, "sunlight_absorbed_by_an_opaque_piece_percent": 45, "daylight_through_a_10_nm_film_percent": 20, "width_of_hyperbolic_range_eV": 0.0, "absorption_of_a_small_sphere_in_water_um2_per_um3": {"400 to 700 nm": 11, "700 to 1350 nm": 3.8}, "mean_interband_ε2_from_800_to_2500_nm": 35}, "structure": {"cell": {"a": 9.458, "c": 3.961}, "sites": [["La", "1a", 0, 0, 0], ["La", "1d", "1/3", "2/3", 0.5], ["Ru", "3j", 0.0882, 0.398, 0], ["Ru", "3j", 0.3979, 0.2236, 0], ["Ru", "3k", 0.0565, 0.7725, 0.5], ["Ru", "3k", 0.5482, 0.1278, 0.5], ["P", "1e", "2/3", "1/3", 0], ["P", "3j", 0.0858, 0.646, 0], ["P", "3k", 0.2746, 0.0477, 0.5]], "relaxed_in": "r²SCAN", "starting_structure": "a calculated one from the Alexandria database"}, "ground_state": {"method": "r²SCAN", "program": "dft", "energy_above_hull_meV_per_atom": 0, "magnetic_order": "none"}, "notes_on_the_results": {"notes": ["The free electrons' plasma energy is 1.94 eV (1.3 across c and 2.8 along c). The plasmon is given for light polarised along c, where the crystal conducts best. That polarisation's ε₁ first rises through zero at 0.47 eV, but with an ε₂ of 45 that is too damped to count as a plasmon. The lowest zero that is sharp, or has little loss, is the plasmon at 20.94 eV.", "For light polarised along c, the ε₂ of the transitions between bands is already over 1 at 0.3 eV, the lowest energy that is looked at, so no onset is given. A clear window, in which it stays under 1 just above the plasmon, is looked for only where the plasmon lies under 5 eV.", "At 633 nm, depending on the polarisation, it reflects 54% across c and 49% along c, a contrast of 5 points.", "The absorption of a small sphere of it in water has no strong, clear peak between 0.5 and 5 eV, but rises to 44 μm² per μm³ by 5 eV. The sphere's plasmon needs ε₁ near −3.5 and a small ε₂.", "From 5.85 eV to 6.13 eV, ε₁ is negative for one polarisation and positive for another, and that is the widest of several such stretches. But to count as hyperbolic it has to be larger in size than ε₂ in both, and no such range is 0.05 eV wide. Within that stretch it comes nearest at 6.04 eV, where ε is −1.1 + 10i across c and 1.3 + 11i along c."]}, "run_times": {"this_property": ["r²SCAN single point with independent-particle optics (21 atoms, 275 k-points, 304 bands, k·p interpolation between the k-points): 76 s on 16 vCPUs (AMD EPYC)."]}}